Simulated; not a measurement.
{"formula": "TaV2", "space_group": "Fd-3m", "property": "relaxed structure and ground state", "method": {"name": "vdW-DF3-opt2", "program": "VASP 6.6.1", "in_general": "The crystal is relaxed with density functional theory in VASP, a plane-wave PAW code, using vdW-DF3-opt2, a nonlocal van der Waals functional, with spin. DFT starts from a learned potential's guess (PET-MAD or PET-OMat) where that lies near the starting structure, and from the starting structure too where the guess goes far. A few collinear magnetic orders are tried wherever a moment survives, and the relaxation keeps the starting symmetry unless such an order lowers it. All this is at 0 K, for perfectly ordered crystals, without zero-point energy, spin–orbit coupling or a Hubbard U. VASP gives the energies, forces and stresses, and our own optimiser moves the atoms and the cell, with the stress corrected for the finite cutoff."}, "values": {"volume_Å3_per_atom": 14.77, "density_g_per_cm3": 10.6, "formation_energy_eV_per_atom": -0.101, "band_gap_eV": 0.0, "magnetic_order": "none"}, "structure": {"origin_choice": 2, "cell": {"a": 7.078}, "sites": [["Ta", "8a", 0.125, 0.125, 0.125], ["V", "16d", 0.5, 0.5, 0.5]], "relaxed_in": "vdW-DF3-opt2", "starting_structure": "a measured one from the Crystallography Open Database", "before_relaxation": {"space_group": "Fd-3m", "origin_choice": 2, "cell": {"a": 7.16}, "sites": [["Ta", "8a", 0.125, 0.125, 0.125], ["V", "16d", 0.5, 0.5, 0.5]]}}, "measured": ["Measured at an unlisted temperature: a = 7.160 Å (Vestnik Moskovskogo Universiteta, Khimiya 11, 696, 1970; COD 1527465). The relaxed volume is 3.4% smaller."], "notes_on_the_results": {"notes": ["Relaxed TaV₂: space group Fd-3m, 6 atoms in the primitive cell, 14.77 Å³ per atom, 10.60 g/cm³", "Neighbours: Ta has 12 V at 2.93 Å and 4 Ta at 3.06 Å. V has 6 V at 2.50 Å and 6 Ta at 2.93 Å [icosahedron].", "Formation energy: −0.101 eV per atom, from bcc Ta (space group Im-3m) and bcc V (space group Im-3m).", "Magnetism: no moments. No lower state came from starting with parallel or opposed spins. The first, coarse run had moments, which died in the relaxation.", "Band gap (vdW-DF3-opt2): none, so it is a metal. The density of states at the Fermi level, averaged over about 0.1 eV, is 1.72 per eV per atom."]}, "run_times": {"this_calculation": ["VASP, vdW-DF3-opt2 single point, 12 runs: from 33 s (6 atoms, 7×7×7 k-mesh, light settings) to 4.6 min (12 atoms, 256 k-points, spin-polarised, light settings) on 16 vCPUs, summing to 17 min.", "The learned potential PET-OMat, finite-difference Hessian to precondition DFT's relaxation, 2 runs (6 atoms): 6 to 8 s each on 4 vCPUs (Intel Xeon).", "VASP, vdW-DF3-opt2 relaxation, 2 runs (6 atoms, 6×6×6 k-mesh, spin-polarised, 3 steps): 2.5 to 2.8 min each on 16 vCPUs (Intel Xeon).", "VASP, vdW-DF3-opt2 single point with band energies (6 atoms, 8×8×8 k-mesh, bands at 68 k-points): 74 s on 16 vCPUs (Intel Xeon).", "Together these used 6.4 vCPU-hours."]}}